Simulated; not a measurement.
{"formula": "YMnSi", "space_group": "P4/nmm", "property": "magnetic moments under pressure", "method": {"name": "r²SCAN, from cells of slightly less and more volume with the shape and atoms relaxed, at 0 K", "program": "dft", "known_error": "In our tests of r²SCAN on three strongly magnetic metals, the net moment's fall with pressure was within 12% of the measured one in two of them, but three times too small in YFe₂, and in 29 crystals whose d ln m/d ln V was 1 or more, another meta-GGA found no magnetic order in half, and typically differed by a factor of two in the rest."}, "notes": ["r²SCAN can give V, Cr or Mn moments that are too large, or that the real metal lacks, and may then make it far too soft. In one test, on ten metals in which a third or more of the atoms were of those elements and had at least 1 μB, three bulk moduli were 24 to 43% below the measured ones, and the rest within 18%.", "The remaining notes are on the crystal's structure and ground state.", "r²SCAN can give a metal moments that are too large, or that the real one lacks, and can choose the wrong order.", "r²SCAN's large moments on Mn made several metals' volumes over 5% too large in our tests."], "values": {"log_moment_slope_with_log_volume": 0.62, "hydrostatic_bulk_modulus_GPa": 85.4}, "structure": {"origin_choice": 2, "cell": {"a": 4.025, "c": 7.154}, "sites": [["Y", "2c", 0.25, 0.25, 0.3459], ["Mn", "2a", 0.75, 0.25, 0], ["Si", "2c", 0.25, 0.25, 0.78]], "relaxed_in": "r²SCAN", "starting_structure": "a calculated one from the Materials Project"}, "ground_state": {"method": "r²SCAN", "program": "dft", "energy_above_hull_meV_per_atom": 0, "magnetic_order": "antiferromagnetic"}, "notes_on_the_results": {"notes": ["With 2% less and more volume (steps of 0.02 in ln V), and the shape and atoms relaxed, in the same magnetic order, the pressure changes by +1.77 and −1.64 GPa, which is a bulk modulus of 85.4 GPa. Each 1% of volume changes a by 0.34% and c by 0.31%.", "The integral of the spin density's size, which is 1.48 μB per atom, changes by −1.28% when squeezed and by +1.20% when stretched, so d ln m/d ln V is 0.62."]}, "run_times": {"this_property": ["r²SCAN relaxation in a fixed cell, 5 runs (6 atoms, 720 k-points, spin-polarised): from 11 s (1 step) to 18 s (3 steps) on 16 vCPUs (AMD EPYC), summing to 74 s."]}}